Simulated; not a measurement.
{"formula": "CdZn2Te3", "space_group": "Cc", "property": "doping limits", "method": {"name": "r²SCAN+rVV10 supercells of the charged native defects, at one k-point, corrected for their size, and set against HSE06's band edges", "program": "VASP 6.6.1, with our DFT code for the band edges and the permittivity, and pydefect 0.10.1 for the correction", "known_error": "Where two crystals' limits differed by 0.75 eV or more, the one with the lower value had reached the higher measured carrier density in 26 of 26 p-type pairs, mostly against three oxides, and 36 of 47 n-type ones, and in wide gaps the limits can be too hopeful by 0.7 eV or more."}, "notes": ["The limits are from vacancies of Cd, Zn and Te; interstitial Cd, Zn and Te; the antisites Te on Cd, Te on Zn, Cd on Te and Zn on Te. Net charges are in brackets, with any spin. With its electrons paired, each is taken at its usual charges, or, if it has none, at growing charges of both signs, up to one that is too great for it, and beyond 4 only as far as its ions' full charges lead. Unpaired electrons are tried where one of those states has a level for them. A listed state needn't be the defect's stable one anywhere in the gap, and at a high charge may include carriers that the host traps beside it. The supercell has 48 atoms, and its images lie 11.6 Å apart. There, at one mean-value k-point, away from Γ, VASP relaxed 88 defect structures with PBEsol, and then, with r²SCAN+rVV10, each defect's best at each charge that it held. A relaxation stops, often at its first step in the second functional, once it is predicted to gain under 4 meV more in the first or 8 meV in the second, and that gain is counted. One that runs out of steps may have up to 50 meV left. The size correction (after Kumagai and Oba) uses a static permittivity of 10.4 to 10.5 by axis.", "A limit is the Fermi level at which the first of these native defects costs nothing, and says nothing of whether a dopant dissolves or is shallow.", "The remaining notes are on the crystal's structure and ground state.", "The gap in r²SCAN+rVV10 is typically 20 to 30% too narrow, by our tests.", "With spin–orbit coupling a gap in r²SCAN+rVV10 is usually too narrow, so it needn't be nearer the real one than the gap without."], "caution": "Some of these results are doubtful; see the notes after them.", "values": {"host_band_gap_eV": 2.01, "p_type_limit_above_valence_band_eV": -0.48, "n_type_limit_below_conduction_band_eV": 0.23, "growth_for_these_limits": "the best for each doping"}, "structure": {"cell": {"a": 7.614, "b": 13.23, "c": 7.596, "beta": 109.18}, "sites": [["Cd", "4a", 0, 0.086, 0], ["Zn", "4a", 0.0006, 0.4169, 0.0019], ["Zn", "4a", 0.0008, 0.2542, 0.5026], ["Te", "4a", 0.1092, 0.4183, 0.3699], ["Te", "4a", 0.133, 0.2598, 0.8716], ["Te", "4a", 0.1357, 0.0927, 0.3904]], "relaxed_in": "r²SCAN+rVV10", "starting_structure": "a calculated one from the Alexandria database"}, "ground_state": {"method": "r²SCAN+rVV10", "program": "our DFT code", "energy_above_hull_meV_per_atom": 5, "magnetic_order": "none"}, "notes_on_the_results": {"notes": ["Aligned by the mean electrostatic potential, HSE06's valence-band top lies 0.25 eV below r²SCAN+rVV10's, and its conduction-band bottom 0.21 eV above r²SCAN+rVV10's, whose gap is 1.56 eV with the supercell's settings. These values leave out spin–orbit coupling, which narrows the ground state's gap by 0.27 eV. The chemical potentials are bounded by the crystal's competing phases, calculated in our DFT code with r²SCAN+rVV10 at 0 K. Any lower form of its own formula is ignored. These energies put the crystal 5 meV per atom above its competing phases of other formulas, which is within the functional's error, so it is taken as level with them, which narrows the chemical potentials' range or fixes them.", "p-type limit: −0.48 eV, counted from the valence-band top into the gap, and so inside the band. Only with the Fermi level there would interstitial Zn (2+) cost nothing. This is with chemical potentials, counted from the elements at 0 K, of −1.03 eV for Cd, −1.07 eV for Zn and 0.00 eV for Te, in equilibrium with elemental Te, solid CdTe from the Materials Project and solid ZnTe from the Materials Project.", "In that growth, with the Fermi level at the valence-band top, the formation energies, in the order in which the donors would pin it, are 0.96 eV for interstitial Zn (2+), 1.01 eV for interstitial Cd (2+), 1.13 eV for Te on Cd (2+), 1.13 eV for Te on Zn (2+), 1.64 eV for the Te vacancy (2+), 3.90 eV for Zn on Te (4+), 1.26 eV for Te on Cd (+, spin 1/2), 1.27 eV for Te on Zn (+, spin 1/2), 2.69 eV for Cd on Te (2+), 3.30 eV for Zn on Te (2+), 2.27 eV for interstitial Zn (+, spin 1/2), 2.50 eV for interstitial Cd (+, spin 1/2), 3.38 eV for Cd on Te (+, spin 1/2) and 4.04 eV for Zn on Te (+, spin 1/2). Where a defect costs more at a greater charge, by these energies it never takes that charge with the Fermi level in the gap. Interstitial Zn (2+) has 4 Te at 2.70 to 2.74 Å, 2 Cd at 3.06 to 3.27 Å and 3 Zn at 3.19 to 3.28 Å.", "n-type limit: 0.23 eV, counted from the conduction-band bottom into the gap. With the Fermi level there, the Zn vacancy (2−) costs nothing. By HSE06's edges that is too near the edge to tell whether n-type doping is hindered. This is with chemical potentials, counted from the elements at 0 K, of 0.00 eV for Cd, −0.03 eV for Zn and −1.03 eV for Te, in equilibrium with elemental Cd, solid CdTe from the Materials Project and solid ZnTe from the Materials Project.", "In that growth, with the Fermi level at the conduction-band bottom, the formation energies, in the order in which the acceptors would pin it, are −0.46 eV for the Zn vacancy (2−), −0.37 eV for the Cd vacancy (2−), 0.80 eV for the Te vacancy (2−), 1.35 eV for the Te vacancy (3−, spin 1/2), 2.36 eV for Zn on Te (4−), 2.70 eV for Cd on Te (4−), 2.11 eV for Zn on Te (3−, spin 1/2), 1.48 eV for Zn on Te (2−), 2.35 eV for Cd on Te (3−, spin 1/2), 1.67 eV for Cd on Te (2−), 1.53 eV for the Te vacancy (−, spin 1/2), 3.41 eV for interstitial Te (2−), 1.76 eV for Cd on Te (−, spin 1/2), 1.80 eV for Zn on Te (−, spin 1/2) and 3.69 eV for interstitial Te (−, spin 1/2). Where a defect costs more at a greater charge, by these energies it never takes that charge with the Fermi level in the gap. Around the Zn vacancy (2−), its 4 nearest Te (at first 2.64 Å away) move about 0.2 Å inwards.", "Te on Cd (4+), Te on Cd (3+), Te on Zn (4+), Te on Zn (3+), Cd on Te (4+), Cd on Te (3+) and Zn on Te (3+) are left out, since each doesn't hold that charge here, and takes electrons from the valence band or from distant atoms. Whether a defect holds a charge was tested only in PBEsol or r²SCAN, so a state that is left out might be held with the Fermi level between r²SCAN's band edge and HSE06's. The p-type limit lies beyond r²SCAN's own band edge, so such a state could pin the Fermi level sooner."]}, "run_times": {"this_property": ["Our DFT code, r²SCAN single point, 2 runs (12 atoms): 14 s (3×3×3 k-mesh) and 1.9 min (5×5×5 k-mesh) on 4 vCPUs.", "Our DFT code, r²SCAN single point with band energies (12 atoms, 3×3×3 k-mesh, bands at 72 k-points): 14 s on 16 vCPUs (AMD EPYC).", "Our DFT code, r²SCAN single point with band energies (12 atoms, 3×3×3 k-mesh, bands at 5 k-points): 17 s on 4 vCPUs (Intel Xeon Platinum 8488C).", "Our DFT code, HSE06 single point (12 atoms, 3×3×3 k-mesh): 80 s on 16 vCPUs (Intel Xeon).", "Our DFT code, r²SCAN single point with band energies (12 atoms, 4×4×4 k-mesh, bands at 4 k-points): 27 s on 4 vCPUs (Intel Xeon Platinum 8488C).", "Our DFT code, r²SCAN DFPT Γ-point phonons, permittivity and Born charges with their ground state (12 atoms, 36 k-points, 135-point k-mesh for the density and further k-points of its own for the field's response): 2.5 min on 16 vCPUs (AMD EPYC).", "pydefect, finite-size charge corrections, 117 runs: 2 to 4 s each on 4 vCPUs (AMD EPYC), summing to 5.5 min.", "Its runs, timed or not, include those on the perfect crystal, and any on an element, but not those behind its hull of competing phases."]}}